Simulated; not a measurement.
{"formula": "Ce2OBr3", "space_group": "C2/m", "property": "relaxed structure and formation energy", "method": {"name": "r²SCAN+rVV10", "program": "dft", "known_error": "On compounds with a large volume per atom in our tests, it missed measured formation enthalpies by 0.06 eV per atom and volumes by 1.7% on average. Its competing phases and elements may have used any of our builds. Put on one zero, their energies agreed within 0.13 meV per atom in nine of ten, but about one magnetic run in fifty ended in another state."}, "notes": ["The hull is built from a list of measured and predicted phases of these elements, in the same method. Most of those were relaxed by a learned potential and then loosely by DFT, which in a few left the potential's cell as it was.", "A label such as Ce1 counts that element's sites, in the structure's order.", "The formation energy is relative to fcc Ce, O₂ molecules and solid Br₂.", "Our list of phases has no other structure of this formula, so none was compared.", "r²SCAN leaves the 4f electron of trivalent Ce at the Fermi level, which can make an insulator a metal. A partly filled 4f shell has several states in r²SCAN, and a calculation can end in one that is up to 0.1 eV per atom above the lowest.", "Beside the open 4f shell of trivalent Ce, Eu or Yb, the gap in r²SCAN+rVV10 usually opens at the 4f levels, and was 4 to 8 times too narrow in our tests on five oxides.", "r²SCAN+rVV10 can choose the wrong magnetic order, or give one to a crystal that really has none.", "The moment on Ce is the spin alone, without the orbital moment, which opposes the spin and is usually larger."], "caution": "Some of these results are doubtful; see the notes after them.", "structure": {"cell": {"a": 16.612, "b": 4.114, "c": 10.905, "beta": 118.35}, "sites": [["Ce", "4i", 0.0855, 0, 0.4504], ["Ce", "4i", 0.3697, 0, 0.2156], ["O", "4i", 0.0766, 0, 0.6615], ["Br", "4i", 0.1599, 0, 0.0124], ["Br", "4i", 0.2658, 0, 0.3791], ["Br", "4i", 0.4491, 0, 0.7771]], "relaxed_in": "r²SCAN+rVV10", "before_relaxation": {"source": "a calculated one from the Alexandria database", "space_group": "C2/m", "cell": {"a": 18.034, "b": 4.109, "c": 11.559, "beta": 122.58}, "sites": [["Ce", "4i", 0.0767, 0, 0.4573], ["Ce", "4i", 0.3672, 0, 0.2183], ["O", "4i", 0.0805, 0, 0.6649], ["Br", "4i", 0.1655, 0, 0.0086], ["Br", "4i", 0.2782, 0, 0.381], ["Br", "4i", 0.4582, 0, 0.7599]]}}, "values": {"formation_energy_eV_per_atom": -2.584, "energy_above_hull_meV_per_atom": 16, "cohesive_energy_eV_per_atom": 5.25, "band_gap_eV": 0.43, "gap_is_direct": false, "least_direct_gap_eV": 0.57, "density_g_per_cm3": 5.43, "volume_Å3_per_atom": 27.33, "magnetic_order": "ferrimagnetic", "kind_of_order_is_decided_in_this_method": false, "net_moment_μB_per_formula_unit": 1.0, "dimensions_of_bonding": 3, "is_polar": false, "nearest_neighbours_Å": {"Ce–O": 2.37, "Ce–Br": 2.97}, "neighbours": {"Ce1": "2 O at 2.37 and 2.38 Å (85° apart) and 5 Br (2 at 3.06, 2 at 3.07 and 1 at 3.43 Å)", "Ce2": "2 O at 2.39 Å (119° apart) and 5 Br at 2.97 to 3.12 Å", "O": "4 Ce (1 at 2.37, 1 at 2.38 and 2 at 2.39 Å)", "Br1": "3 Ce (2 at 3.08 and 1 at 3.12 Å)", "Br2": "4 Ce (1 at 3.01, 2 at 3.07 and 1 at 3.43 Å)", "Br3": "3 Ce (1 at 2.97 and 2 at 3.06 Å)"}, "shortest_distances_of_other_pairs_Å": {"Ce–Ce": 3.49}, "lowest_mixture_of_other_formulas": [{"formula": "CeOBr", "space_group": "P4/nmm", "share_of_atoms": 0.5, "formation_energy_eV_per_atom": -3.223, "structure_is_from": "the Materials Project"}, {"formula": "Ce2Br5", "space_group": "P2_1/m", "share_of_atoms": 0.467, "formation_energy_eV_per_atom": -2.117, "structure_is_from": "the Materials Project"}, {"formula": "Ce", "share_of_atoms": 0.033}], "energy_above_that_mixture_meV_per_atom": 16}, "notes_on_the_results": {"notes": ["DFT reaches this structure both by itself and after a learned potential has taken the relaxation's first steps. No distortion of lower symmetry was looked for, except any that an order of spins or orbitals brings, so the crystal may be unstable against one.", "Through its 2 O and 5 Br, Ce1 shares edges with 9 Ce, and a corner with 1 Ce. Through its 2 O and 5 Br, Ce2 shares edges with 8 Ce, and a corner with 1 Ce.", "The crystal's strongest bonds, judged by their lengths, formed layers before its relaxation, and now form a three-dimensional network. A bond that joins them, Ce–Br, has shortened from 4.18 to 3.43 Å.", "The magnetic order is undecided, since the runs disagree on how the lowest states rank.", "The band gap runs from the top of the valence bands at the zone-boundary point k = (0.5, 0.5, 0) in the minority spin to the bottom of the conduction bands at the zone-boundary point k = (1, 0, 0) in the other. The least direct gap within one spin lies at a point near k = (0, 0.48, 0). Here k is in the reciprocal axes of the conventional cell."]}, "run_times": {"relaxation_and_ground_state": ["The learned potential PET-MAD, first guess at the structure, which DFT may not use (12 atoms): 11 s on 4 vCPUs (AMD EPYC).", "r²SCAN+rVV10 single point, 2 runs (12 atoms, 36 k-points, spin-polarised): 2.5 to 4.7 min each on 4 vCPUs (AMD EPYC).", "r²SCAN+rVV10 single point, 30 runs (spin-polarised): from 29 s (12 atoms, 48 k-points, light settings) to 12 min (24 atoms, 24 k-points, light settings) on 16 vCPUs (AMD EPYC), summing to 71 min.", "r²SCAN+rVV10 relaxation, 7 runs (12 atoms, spin-polarised): from 3.1 min (36 k-points, 7 steps) to 14 min (60 k-points, 6 steps) on 16 vCPUs, summing to 51 min.", "r²SCAN+rVV10 single point (12 atoms, 48 k-points, light settings): 10 s on 4 vCPUs (AMD EPYC).", "r²SCAN+rVV10 single point, 8 runs (24 atoms, spin-polarised, light settings): from 16 s (24 k-points) to 25 s (30 k-points) on 16 vCPUs, summing to 2.5 min.", "r²SCAN+rVV10 single point, with its SCF unconverged (24 atoms, 24 k-points, spin-polarised, light settings): 4.3 min on 16 vCPUs (AMD EPYC).", "r²SCAN+rVV10 relaxation, with its SCF unconverged, 2 runs (12 atoms, 60 k-points, spin-polarised): 2.8 to 3.3 min each on 16 vCPUs (AMD EPYC).", "r²SCAN+rVV10 single point with band energies, 4 runs (12 atoms, 120 k-points, spin-polarised): from 8.0 min to 10 min (both of those: bands at 132 k-points) on 16 vCPUs (AMD EPYC), summing to 37 min.", "r²SCAN+rVV10 single point with band energies, with its SCF unconverged (12 atoms, 120 k-points, bands at 132 k-points, spin-polarised): 4.7 min on 16 vCPUs (AMD EPYC).", "Together these used 48 vCPU-hours."]}}